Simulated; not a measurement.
{"formula": "Ca3BiP", "space_group": "Pnma", "property": "spin–orbit splittings at the band edges", "method": {"name": "r²SCAN with spin–orbit coupling", "program": "dft", "known_error": "In our tests on 11 semiconductors with no atom heavier than tellurium, r²SCAN's split-off energies were typically 5% under the measured ones (in Carrier and Wei, arXiv:cond-mat/0403409), while its gaps are usually too narrow, and its spin splittings have had only one test against measurement (Sakano et al., arXiv:1205.3005)."}, "notes": ["The bands, and so the gap, were made self-consistent with spin–orbit coupling, with no atom moved.", "The crystal has an inversion, which with time reversal keeps every level twofold, so no band's spins are split.", "The remaining notes are on the crystal's structure and ground state.", "Without spin–orbit coupling, the gap in r²SCAN+rVV10 of a compound of Pb, Bi or Po can be far wider than the real one, as it is in PbTe and Bi₂Te₃.", "With spin–orbit coupling a gap in r²SCAN+rVV10 is usually too narrow, so it needn't be nearer the real one than the gap without."], "caution": "Some of these results are doubtful; see the notes after them.", "structure": {"cell": {"a": 7.785, "b": 10.643, "c": 7.479}, "sites": [["Ca", "4c", 0.0385, 0.25, 0.0992], ["Ca", "8d", 0.1986, 0.0506, 0.6961], ["Bi", "4c", 0.4391, 0.25, 0.9842], ["P", "4a", 0, 0, 0]], "relaxed_in": "r²SCAN+rVV10", "starting_structure": "a calculated one from the Open Quantum Materials Database"}, "values": {"r²SCAN_gap_without_the_coupling_eV": 1.41, "r²SCAN_gap_with_the_coupling_eV": 1.12, "valence_top_at": "Γ", "conduction_bottom_at": "Γ", "valence_spin_splitting_meV": 0, "valence_spin_splitting_coefficient_α_eV_Å": 0, "conduction_spin_splitting_meV": 0, "conduction_spin_splitting_coefficient_α_eV_Å": 0}, "ground_state": {"method": "r²SCAN+rVV10", "program": "dft", "energy_above_hull_meV_per_atom": 0, "magnetic_order": "none"}, "notes_on_the_results": {"notes": ["Without the coupling, the valence edge at Γ has three levels within 200 meV. With it, the second pair of levels there lies 113 meV lower than the first, and the third 512 meV lower. The closest fit to one threefold level has a split-off energy of 427 meV. That doesn't count as a value, since without the coupling another level lies only 281 meV beyond them, and may be among those pairs.", "Without the coupling, the conduction edge at Γ has three levels within 231 meV. With it, the second pair of levels there lies 37 meV higher than the first, and the third 226 meV higher. The closest fit to one threefold level has a split-off energy of under 1 meV. That doesn't count as a value, since the fit misses one of the levels by 6.4 meV."]}, "run_times": {"this_property": ["r²SCAN single point, 2 runs (20 atoms): 18 s (3×3×3 k-mesh) and 34 s (72 k-points) on 4 vCPUs (AMD EPYC).", "r²SCAN single point with band energies (20 atoms, 3×3×3 k-mesh, bands at 42 k-points): 20 s on 16 vCPUs (AMD EPYC).", "r²SCAN single point with band energies (20 atoms, 3×3×3 k-mesh, bands at 4 k-points): 20 s on 4 vCPUs (AMD EPYC).", "r²SCAN+SOC single point with band energies (20 atoms, 3×3×3 k-mesh, with a search for the band edges over many further k-points): 35 s on 16 vCPUs (AMD EPYC).", "Together these used 19 vCPU-minutes."]}}